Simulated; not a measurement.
{"series": "Wurtzites with 4 Be on cation sites and 4 O on anion sites, in a cell of 48 formula units, stress-free", "what_changes": "the host", "about": "These values are gathered from the members' own records, and the series may have further members that aren't given here. A pair of members is compared in the methods that have both. The methods disagree on it if two put it in opposite orders, each by more than any stated margin, and it's otherwise too close to tell if one is within that margin. Signs are counted likewise. A percentage is null where the mean size is within the margin. Agreement between methods doesn't show that they're right.", "quantities": [{"quantity": "the rock salt phase's energy over the wurtzite phase's, in meV per formula unit", "methods_and_checks": ["DFT, from structures that the learned potential PET-MAD proposed. Each semilocal functional has its own relaxations, and any other method is a single point on those of r²SCAN+rVV10. Rock salt's cations are always quasi-random. The nearest checks against measurements follow, for r²SCAN+rVV10. The dopant's share past which rock salt is lower than wurtzite, against where it first appears in films: 33% off on 4 values (mark 25%). This missed our marks. It's 49% against 35 to 40% in AlScN, 37% against 58% in ZnMgO, and 19% against 30% in AlCrN."], "members": [{"member": "AlN", "r²SCAN+rVV10": 307.0, "r²SCAN": 346.8, "PBEsol": 217.8, "LDA": 202.4, "HSE06": 300.1}, {"member": "GaN", "r²SCAN+rVV10": 833.0, "r²SCAN": 880.9, "PBEsol": 802.4, "LDA": 820.5, "HSE06": 888.0}, {"member": "Al0.75Sc0.25N", "r²SCAN+rVV10": 162.1, "r²SCAN": 204.3, "PBEsol": 86.2, "LDA": 64.1, "HSE06": 169.6}, {"member": "Al0.67Sc0.33N", "r²SCAN+rVV10": 108.9, "r²SCAN": 150.9, "PBEsol": 42.4, "LDA": 19.1, "HSE06": 120.2}], "agreement": {"margin": 2.0, "all methods": {"on_each_member's_sign": {"agree": 4, "disagree": 0}, "on_each_pair's_order": {"agree": 6, "disagree": 0}}, "r²SCAN against r²SCAN+rVV10": {"on_each_member's_sign": {"agree": 4, "disagree": 0}, "on_each_pair's_order": {"agree": 6, "disagree": 0}, "mean_difference": 43.0, "mean_absolute_difference_as_percent_of_the_mean_size": 12.2, "mean_absolute_difference_in_changes_between_members_as_percent_of_their_mean_size": 1.1}, "PBEsol against r²SCAN+rVV10": {"on_each_member's_sign": {"agree": 4, "disagree": 0}, "on_each_pair's_order": {"agree": 6, "disagree": 0}, "mean_difference": -65.5, "mean_absolute_difference_as_percent_of_the_mean_size": 18.6, "mean_absolute_difference_in_changes_between_members_as_percent_of_their_mean_size": 8.0}, "LDA against r²SCAN+rVV10": {"on_each_member's_sign": {"agree": 4, "disagree": 0}, "on_each_pair's_order": {"agree": 6, "disagree": 0}, "mean_difference": -76.2, "mean_absolute_difference_as_percent_of_the_mean_size": 21.6, "mean_absolute_difference_in_changes_between_members_as_percent_of_their_mean_size": 12.3}, "HSE06 against r²SCAN+rVV10": {"on_each_member's_sign": {"agree": 4, "disagree": 0}, "on_each_pair's_order": {"agree": 6, "disagree": 0}, "mean_difference": 16.7, "mean_absolute_difference_as_percent_of_the_mean_size": 5.7, "mean_absolute_difference_in_changes_between_members_as_percent_of_their_mean_size": 8.2}}}, {"quantity": "the wurtzite phase's gap, in eV", "methods_and_checks": ["DFT, from structures that the learned potential PET-MAD proposed. Each semilocal functional has its own relaxations, and any other method is a single point on those of r²SCAN+rVV10. The gap counts a defect's level. The nearest checks against measurements follow. The HSE06 gap, against AlScN, AlBN, AlYN and ZnMgO films: 12% off on 13 values (mark 10%); the changes are 39% off; 7 of 8 go the right way. This missed our marks."], "members": [{"member": "AlN", "r²SCAN+rVV10": 4.8, "r²SCAN": 4.82, "PBEsol": 4.02, "LDA": 4.3, "HSE06": 5.56}, {"member": "GaN", "r²SCAN+rVV10": 2.48, "r²SCAN": 2.49, "PBEsol": 1.96, "LDA": 2.17, "HSE06": 3.37}, {"member": "Al0.75Sc0.25N", "r²SCAN+rVV10": 3.87, "r²SCAN": 3.9, "PBEsol": 3.37, "LDA": 3.33, "HSE06": 4.77}, {"member": "Al0.67Sc0.33N", "r²SCAN+rVV10": 3.35, "r²SCAN": 3.38, "PBEsol": 2.87, "LDA": 2.83, "HSE06": 4.22}], "agreement": {"margin": 0.03, "all methods": {"on_each_member's_sign": {"agree": 4, "disagree": 0}, "on_each_pair's_order": {"agree": 6, "disagree": 0}}, "r²SCAN against r²SCAN+rVV10": {"on_each_member's_sign": {"agree": 4, "disagree": 0}, "on_each_pair's_order": {"agree": 6, "disagree": 0}, "mean_difference": 0.0225, "mean_absolute_difference_as_percent_of_the_mean_size": 0.6, "mean_absolute_difference_in_changes_between_members_as_percent_of_their_mean_size": 0.9}, "PBEsol against r²SCAN+rVV10": {"on_each_member's_sign": {"agree": 4, "disagree": 0}, "on_each_pair's_order": {"agree": 6, "disagree": 0}, "mean_difference": -0.57, "mean_absolute_difference_as_percent_of_the_mean_size": 15.7, "mean_absolute_difference_in_changes_between_members_as_percent_of_their_mean_size": 12.3}, "LDA against r²SCAN+rVV10": {"on_each_member's_sign": {"agree": 4, "disagree": 0}, "on_each_pair's_order": {"agree": 6, "disagree": 0}, "mean_difference": -0.468, "mean_absolute_difference_as_percent_of_the_mean_size": 12.9, "mean_absolute_difference_in_changes_between_members_as_percent_of_their_mean_size": 9.5}, "HSE06 against r²SCAN+rVV10": {"on_each_member's_sign": {"agree": 4, "disagree": 0}, "on_each_pair's_order": {"agree": 6, "disagree": 0}, "mean_difference": 0.855, "mean_absolute_difference_as_percent_of_the_mean_size": 23.6, "mean_absolute_difference_in_changes_between_members_as_percent_of_their_mean_size": 5.9}}}, {"quantity": "the barrier to uniform reversal by the layered hexagonal structure, in meV per formula unit", "methods_and_checks": ["DFT, from structures that the learned potential PET-MAD proposed. Each semilocal functional has its own relaxations, and any other method is a single point on those of r²SCAN+rVV10. A barrier is its top over the starting state, so it leaves out the larger climb from any lower structure on the way. Barriers have no measured values. The nearest checks against measurements follow, for r²SCAN+rVV10. The steepest slope of a uniform reversal's energy against its polarisation, in stress-free cells, against alloy films' coercive fields: 4.0 times as large on 9 values (mark 50%). This missed our marks. In clamped AlScN it's 6 times. Films switch by nuclei and moving walls. That slope's relative changes, against those of coercive fields: the changes are 39% off; 12 of 14 go the right way. This met our marks."], "members": [{"member": "AlN", "r²SCAN+rVV10": 220.6, "r²SCAN": 230.4, "PBEsol": 187.8, "LDA": 185.5, "HSE06": 220.1}, {"member": "GaN", "r²SCAN+rVV10": 436.9, "r²SCAN": 440.4, "PBEsol": 416.5, "LDA": 433.6, "HSE06": 436.9}, {"member": "Al0.75Sc0.25N", "r²SCAN+rVV10": 117.5, "r²SCAN": 128.7, "PBEsol": 83.5, "LDA": 75.3, "HSE06": 119.6}, {"member": "Al0.67Sc0.33N", "r²SCAN+rVV10": 90.9, "r²SCAN": 101.1, "PBEsol": 58.4, "LDA": 50.5, "HSE06": 92.6}], "agreement": {"margin": 2.0, "all methods": {"on_each_member's_sign": {"agree": 4, "disagree": 0}, "on_each_pair's_order": {"agree": 6, "disagree": 0}}, "r²SCAN against r²SCAN+rVV10": {"on_each_member's_sign": {"agree": 4, "disagree": 0}, "on_each_pair's_order": {"agree": 6, "disagree": 0}, "mean_difference": 8.67, "mean_absolute_difference_as_percent_of_the_mean_size": 4.0, "mean_absolute_difference_in_changes_between_members_as_percent_of_their_mean_size": 2.1}, "PBEsol against r²SCAN+rVV10": {"on_each_member's_sign": {"agree": 4, "disagree": 0}, "on_each_pair's_order": {"agree": 6, "disagree": 0}, "mean_difference": -29.9, "mean_absolute_difference_as_percent_of_the_mean_size": 13.8, "mean_absolute_difference_in_changes_between_members_as_percent_of_their_mean_size": 3.6}, "LDA against r²SCAN+rVV10": {"on_each_member's_sign": {"agree": 4, "disagree": 0}, "on_each_pair's_order": {"agree": 6, "disagree": 0}, "mean_difference": -30.2, "mean_absolute_difference_as_percent_of_the_mean_size": 14.0, "mean_absolute_difference_in_changes_between_members_as_percent_of_their_mean_size": 10.7}, "HSE06 against r²SCAN+rVV10": {"on_each_member's_sign": {"agree": 4, "disagree": 0}, "on_each_pair's_order": {"agree": 6, "disagree": 0}, "mean_difference": 0.825, "mean_absolute_difference_as_percent_of_the_mean_size": 0.5, "mean_absolute_difference_in_changes_between_members_as_percent_of_their_mean_size": 0.8}}}, {"quantity": "the barrier on the lowest free path found, in meV per formula unit", "methods_and_checks": ["DFT, from structures that the learned potential PET-MAD proposed. Each semilocal functional has its own relaxations, and any other method is a single point on those of r²SCAN+rVV10. A barrier is its top over the starting state, so it leaves out the larger climb from any lower structure on the way. On a free path the rows of atoms needn't reverse in step, so its barrier depends on the cell's size. The main method is r²SCAN+rVV10. The other methods have only the saddle that is highest in the main one. Barriers have no measured values. The nearest checks against measurements follow, for r²SCAN+rVV10. The steepest slope of a uniform reversal's energy against its polarisation, in stress-free cells, against alloy films' coercive fields: 4.0 times as large on 9 values (mark 50%). This missed our marks. In clamped AlScN it's 6 times. Films switch by nuclei and moving walls. That slope's relative changes, against those of coercive fields: the changes are 39% off; 12 of 14 go the right way. This met our marks."], "members": [{"member": "AlN", "r²SCAN+rVV10": 82.7, "r²SCAN": 79.3, "PBEsol": 80.3, "LDA": 83.3, "HSE06": 79.7}, {"member": "GaN", "r²SCAN+rVV10": 114.7, "r²SCAN": 109.3, "PBEsol": 107.2, "LDA": 114.4, "HSE06": 106.1}, {"member": "Al0.75Sc0.25N", "r²SCAN+rVV10": 65.6, "r²SCAN": 64.6, "PBEsol": 61.0, "LDA": 61.2, "HSE06": 63.6}, {"member": "Al0.67Sc0.33N", "r²SCAN+rVV10": 48.9, "r²SCAN": 48.7, "PBEsol": 43.2, "LDA": 41.9, "HSE06": 47.0}], "agreement": {"margin": 2.0, "all methods": {"on_each_member's_sign": {"agree": 4, "disagree": 0}, "on_each_pair's_order": {"agree": 6, "disagree": 0}}, "r²SCAN against r²SCAN+rVV10": {"on_each_member's_sign": {"agree": 4, "disagree": 0}, "on_each_pair's_order": {"agree": 6, "disagree": 0}, "mean_difference": -2.5, "mean_absolute_difference_as_percent_of_the_mean_size": 3.2, "mean_absolute_difference_in_changes_between_members_as_percent_of_their_mean_size": 8.4}, "PBEsol against r²SCAN+rVV10": {"on_each_member's_sign": {"agree": 4, "disagree": 0}, "on_each_pair's_order": {"agree": 6, "disagree": 0}, "mean_difference": -5.05, "mean_absolute_difference_as_percent_of_the_mean_size": 6.5, "mean_absolute_difference_in_changes_between_members_as_percent_of_their_mean_size": 7.6}, "LDA against r²SCAN+rVV10": {"on_each_member's_sign": {"agree": 4, "disagree": 0}, "on_each_pair's_order": {"agree": 6, "disagree": 0}, "mean_difference": -2.77, "mean_absolute_difference_as_percent_of_the_mean_size": 3.9, "mean_absolute_difference_in_changes_between_members_as_percent_of_their_mean_size": 12.5}, "HSE06 against r²SCAN+rVV10": {"on_each_member's_sign": {"agree": 4, "disagree": 0}, "on_each_pair's_order": {"agree": 6, "disagree": 0}, "mean_difference": -3.88, "mean_absolute_difference_as_percent_of_the_mean_size": 5.0, "mean_absolute_difference_in_changes_between_members_as_percent_of_their_mean_size": 9.8}}}, {"quantity": "the polarisation that reverses by the layered hexagonal structure, in μC/cm²", "methods_and_checks": ["DFT, from structures that the learned potential PET-MAD proposed. Each semilocal functional has its own relaxations, and any other method is a single point on those of r²SCAN+rVV10. The nearest checks against measurements follow, for r²SCAN+rVV10. The polarisation, against the remanent one of AlScN, AlBN, AlYN, AlGdN, GaScN and ZnMgO films: 7% off on 15 values (mark 10%); the changes are 37% off; 6 of 6 go the right way. This met our marks."], "members": [{"member": "AlN", "r²SCAN+rVV10": 133.8, "r²SCAN": 133.6, "PBEsol": 132.7, "LDA": 134.8}, {"member": "GaN", "r²SCAN+rVV10": 133.0, "r²SCAN": 132.6, "PBEsol": 132.4, "LDA": 135.1}, {"member": "Al0.75Sc0.25N", "r²SCAN+rVV10": 114.2, "r²SCAN": 114.7, "PBEsol": 112.7, "LDA": 113.4}, {"member": "Al0.67Sc0.33N", "r²SCAN+rVV10": 103.4, "r²SCAN": 104.4, "PBEsol": 100.8, "LDA": 100.4}], "agreement": {"margin": 0.3, "all methods": {"on_each_member's_sign": {"agree": 4, "disagree": 0}, "on_each_pair's_order": {"agree": 5, "disagree": 0, "too_close_to_tell": 1}}, "r²SCAN against r²SCAN+rVV10": {"on_each_member's_sign": {"agree": 4, "disagree": 0}, "on_each_pair's_order": {"agree": 6, "disagree": 0}, "mean_difference": 0.225, "mean_absolute_difference_as_percent_of_the_mean_size": 0.4, "mean_absolute_difference_in_changes_between_members_as_percent_of_their_mean_size": 4.5}, "PBEsol against r²SCAN+rVV10": {"on_each_member's_sign": {"agree": 4, "disagree": 0}, "on_each_pair's_order": {"agree": 5, "disagree": 0, "too_close_to_tell": 1}, "mean_difference": -1.45, "mean_absolute_difference_as_percent_of_the_mean_size": 1.2, "mean_absolute_difference_in_changes_between_members_as_percent_of_their_mean_size": 5.8}, "LDA against r²SCAN+rVV10": {"on_each_member's_sign": {"agree": 4, "disagree": 0}, "on_each_pair's_order": {"agree": 5, "disagree": 0, "too_close_to_tell": 1}, "mean_difference": -0.175, "mean_absolute_difference_as_percent_of_the_mean_size": 1.4, "mean_absolute_difference_in_changes_between_members_as_percent_of_their_mean_size": 15.5}}}]}